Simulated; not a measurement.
{"formula": "Ti2ON2", "space_group": "P1", "property": "orbital make-up of the electronic states", "method": {"name": "r²SCAN, with Löwdin's projections of the states", "program": "our DFT code", "known_error": "In our tests on 61 crystals, our DFT code and VASP agreed within 0.05 eV on a centre and 1 point on a share nine times in ten, but another choice of orbitals often changes a share by 10 to 60% of itself, and typically moves a centre by 0.1 eV, or by 0.3 for an early metal's d and 0.7 for a metal's p."}, "notes": ["Our DFT code projects the states on free atoms' orbitals, made orthogonal by Löwdin's method, and our own script averages over energy, so counts and shares are approximate.", "A shell's centre is the mean energy of the middle 80% of its filled states, over all its element's atoms, and its marks are the means around their 10% and 90% points. Its count includes its share of the bonds, so a formally empty shell has one too.", "What a shell has below the lowest energy that is counted, as in the 2s bands of N, O and F, is left out, so its count can be short.", "Energies are from the valence-band top, and states are counted down to −12 eV. A shell may have gaps between its marks, so its centre is a mean and needn't be a level. Weight in a distant band can pull a mark far out, and the centre too.", "The shares of the highest filled and the lowest empty state are means over any states that are degenerate with them. Those within 0.3 eV can differ, since a flatter band nearby can outweigh that state.", "The rest of the states lies in shells that aren't named, such as most elements' outer s, or in no orbital, as between the atoms. Most metals' empty p shells aren't projected on, so their neighbours' counts and shares take in part of that weight.", "The remaining notes are on the crystal's structure and ground state.", "The gap in r²SCAN is typically 20 to 30% too narrow, by our tests."], "structure": {"cell": {"a": 8.143, "b": 8.175, "c": 8.167, "alpha": 109.55, "beta": 109.39, "gamma": 109.35}, "sites": [["Ti", "1a", 0, 0, 0], ["Ti", "1a", 0.0022, 0.4994, 0.4914], ["Ti", "1a", 0.0525, 0.825, 0.2823], ["Ti", "1a", 0.2166, 0.5393, 0.2371], ["Ti", "1a", 0.2604, 0.2831, 0.5305], ["Ti", "1a", 0.2639, 0.7878, 0.0322], ["Ti", "1a", 0.2902, 0.0339, 0.832], ["Ti", "1a", 0.4685, 0.7437, 0.7937], ["Ti", "1a", 0.4992, 0.5727, 0.0756], ["Ti", "1a", 0.5132, 0.0814, 0.5757], ["Ti", "1a", 0.5366, 0.3199, 0.2713], ["Ti", "1a", 0.7007, 0.5279, 0.7406], ["Ti", "1a", 0.7392, 0.7871, 0.5351], ["Ti", "1a", 0.7617, 0.2976, 0.0479], ["Ti", "1a", 0.7959, 0.0402, 0.3249], ["Ti", "1a", 0.9592, 0.2545, 0.7948], ["O", "1a", 0.0288, 0.2976, 0.5841], ["O", "1a", 0.0298, 0.0158, 0.7545], ["O", "1a", 0.2434, 0.0549, 0.5768], ["O", "1a", 0.2552, 0.5114, 0.4909], ["O", "1a", 0.5214, 0.0107, 0.7933], ["O", "1a", 0.7945, 0.7778, 0.303], ["O", "1a", 0.8029, 0.561, 0.5428], ["O", "1a", 0.9755, 0.735, 0.9973], ["N", "1a", 0.0181, 0.0579, 0.2618], ["N", "1a", 0.2046, 0.7457, 0.7585], ["N", "1a", 0.2149, 0.5114, 0.9841], ["N", "1a", 0.2892, 0.0603, 0.082], ["N", "1a", 0.2987, 0.8267, 0.3093], ["N", "1a", 0.4771, 0.2761, 0.4864], ["N", "1a", 0.481, 0.5566, 0.3146], ["N", "1a", 0.4863, 0.5104, 0.805], ["N", "1a", 0.5148, 0.3232, 0.0215], ["N", "1a", 0.5309, 0.8368, 0.0745], ["N", "1a", 0.7068, 0.0121, 0.5272], ["N", "1a", 0.7148, 0.7983, 0.7696], ["N", "1a", 0.7462, 0.2386, 0.2622], ["N", "1a", 0.766, 0.3393, 0.8104], ["N", "1a", 0.9774, 0.5637, 0.2741], ["N", "1a", 0.987, 0.2443, 0.0403]], "relaxed_in": "r²SCAN", "starting_structure": "a calculated one from the Materials Project"}, "values": {"filled_shells": {"Ti 3d": {"electrons_per_atom": 2.1, "centre_eV": -3.26, "lower_mark_eV": -5.2, "upper_mark_eV": -1.1}, "O 2p": {"electrons_per_atom": 4.9, "centre_eV": -4.0, "lower_mark_eV": -5.4, "upper_mark_eV": -1.5}, "N 2p": {"electrons_per_atom": 4.1, "centre_eV": -2.53, "lower_mark_eV": -4.7, "upper_mark_eV": -0.7}}, "shares_within_0.3_eV_of_the_valence_band_top_percent": {"N 2p": 69, "Ti 3d": 16, "O 2p": 12, "the rest": 3}, "shares_within_0.3_eV_of_the_conduction_band_bottom_percent": {"Ti 3d": 92, "N 2p": 5, "O 2p": 2, "the rest": 1}, "shares_of_the_highest_filled_state_percent": {"N 2p": 69, "O 2p": 16, "Ti 3d": 13, "the rest": 2}, "shares_of_the_lowest_empty_state_percent": {"Ti 3d": 91, "N 2p": 5, "O 2p": 2, "the rest": 1}}, "ground_state": {"method": "r²SCAN", "program": "our DFT code", "energy_above_hull_meV_per_atom": 62, "magnetic_order": "none"}, "run_times": {"this_property": ["Our DFT code, r²SCAN single point with density of states (40 atoms, 4×4×4 k-mesh, 9×9×9 k-mesh for the density of states): 20 min on 16 vCPUs (Intel Xeon)."]}}